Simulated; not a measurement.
{"material": "amorphous SiO₂/largely crystalline HfO₂ with an oxide layer of 50% Ta and 50% Zr, at 10.9×10¹⁴ cations/cm²", "family": "thinner and thicker dipole layers between amorphous silica and largely crystalline hafnia", "design": {"dopant": "Ta", "codopant": "Zr", "share": 50, "cations": 12}, "added_cations_1e14_per_cm2": {"Ta": 5.44, "Zr": 5.44}, "method": "Learned potentials made this structure. NEP89 quenched the two films, and PET-MAD relaxed them, and then, with every mass set to 25 u, melted the middle of the stack at 5000 K, held it at 3200 K for 4.5 ps, cooled it to 1400 K in 9 ps and then to 100 K, and relaxed it. r²SCAN at 500 eV (PAW, Γ point, dipole correction) then relaxed it for up to 12 steps, towards 0.12 eV/Å. Atoms tagged 0 stayed where the potentials put them, and those tagged 2 moved as one body. The undoped stacks' and crystalline oxides' values were calculated beforehand in the DFT code, with the same PAW files. A threshold shift is the vacuum step of a blank, which is the same stack with a layer of HfO₂, less this stack's. The blank's layer has as many cations as this one. What HSE06 adds to the blank is taken from a blank with eight. No cell was tested for whether bonds still join the silica to the hafnia.", "check_against_measurements": "At this dose the method failed its check. With La, Al and Y, mean shifts from the blank were 0.37 V off, where predicting no shift gives 0.29, though the three came out in the measured order. From the stack with no layer, which wasn't the check's zero, they were 0.20 V off. The measured values were interpolated or scaled from other doses, and the other elements and quantities are unchecked at this one. Measured with Ta alone, in other stacks: about +0.1 V from a cap of unknown dose (Sato et al., VLSI Symposium 2008). No measured shift was compared for Zr.", "limits": "There is no silicon channel, gate metal or fixed charge, and the layer was put at the interface by hand. The potentials have no explicit long-range electrostatics. PET-MAD's energies favour large dipoles more than r²SCAN's do, so it probably exaggerates differences between layers. The slab's free faces can set its gap. The melt's height is fixed by an assumed volume for each oxide, which the added thickness mostly repeats.", "note": "This is one small glass. Its step scatters from glass to glass by 0.6 to 1.2 V, depending on the layer, so only the mean of many is a prediction. A state's shares are as the DFT code divides it among the atoms, and another division would give other shares.", "zero_of_the_shifts": "The blank only adds HfO₂ to HfO₂, which should shift nothing, yet its vacuum step lies 0.41 ± 0.05 V from that of the stack with no layer, for an unknown cause. So the zero of these shifts is unsure by about that much, and those from the blank were mostly more negative than the measured ones. This layer's mean shift is negative from the blank and positive from the stack with no layer, so the calculation doesn't show which way it moves a threshold.", "threshold_shift_of_all_cells_V": {"mean": -0.177, "standard_error": 0.065, "cells": 128, "mean_from_the_stack_with_no_layer": 0.232}, "r2SCAN": {"vacuum_step_hafnia_less_silica_eV": -2.482, "slab_gap_eV": 3.627, "highest_filled_state_shares": {"O": 0.96, "Si": 0.03, "Hf": 0.0, "Ta": 0.0, "Zr": 0.01}, "lowest_empty_state_shares": {"O": 0.34, "Si": 0.01, "Hf": 0.03, "Ta": 0.52, "Zr": 0.1}, "threshold_shift_V": 0.491, "largest_force_left_eV_per_angstrom": 0.088, "dopants": {"Ta": {"effective_coordination_number": 5.18, "oxygen_bond_angstrom": 1.942, "share_of_its_oxygens_on_Si": 0.31, "share_of_its_oxygens_on_Hf": 0.38}, "Zr": {"effective_coordination_number": 5.44, "oxygen_bond_angstrom": 2.089, "share_of_its_oxygens_on_Si": 0.29, "share_of_its_oxygens_on_Hf": 0.65}}, "Si_O_Si_bridges": 38, "oxygens_on_one_Si": 20, "O_O_bonds": 0}, "structure_from_the_learned_potentials": {"cell_angstrom": [10.5, 10.5, 32.0], "elements": "O O Si O Si Si Si O O O O Si O O O O O O O Si O Si O Si O Si Si O O Si O Si O O O O O Si O O Si O Si Si O O Si O O O O Si Si O O O Si O Si O O O O O O O O Si O Si Si O Hf O O Hf O Hf O O Hf O Hf O O O O O Hf Hf O O Hf O O O O Hf O O Hf O O O O O O O Hf Hf O O O O Hf O Hf O Hf Hf O O Hf Hf Hf O O Hf O O Hf O Hf O O O O Hf O Hf O O O O O O O O O O O Ta O Ta O O Ta O O O Zr Zr O Ta Zr O O O O Zr O O O O Zr Ta O Zr O O O Ta O", "tags": "011100011011011010010101011011011011110001000101111110110001100010011101221111111222212112211211212112111122122121222221122211212222211122112121111111111111111111111111111111111111111", "positions_angstrom": [[1.367, 3.552, 9.414], [0.75, 5.454, 11.187], [6.781, 5.022, 9.926], [3.33, 3.233, 14.26], [2.68, 0.043, 7.619], [1.785, 3.06, 7.918], [7.221, 2.867, 6.303], [5.312, 8.772, 13.989], [9.2, 10.183, 11.267], [1.906, 1.447, 7.851], [6.784, 9.333, 11.852], [4.178, 9.293, 15.018], [5.672, 4.278, 9.006], [3.086, 8.863, 20.746], [10.452, 9.517, 17.333], [3.459, 10.0, 8.965], [0.884, 6.596, 13.681], [0.466, 3.497, 6.993], [2.461, 7.602, 8.945], [1.007, 0.157, 17.898], [6.526, 1.433, 5.902], [2.936, 7.648, 19.616], [8.234, 2.994, 7.655], [7.643, 10.307, 10.866], [9.153, 5.465, 6.925], [4.284, 6.244, 11.264], [7.172, 2.78, 11.914], [6.089, 9.77, 7.136], [7.267, 1.346, 11.172], [6.692, 9.424, 13.452], [8.081, 5.749, 9.244], [0.009, 9.242, 11.244], [2.051, 3.29, 11.947], [5.876, 3.805, 6.516], [0.554, 1.672, 17.843], [10.101, 7.74, 11.656], [5.844, 6.027, 10.802], [1.875, 4.372, 10.752], [10.291, 7.312, 8.238], [7.688, 7.738, 7.714], [4.943, 3.433, 7.827], [0.198, 9.75, 14.647], [8.811, 6.591, 8.046], [9.366, 3.856, 6.773], [3.839, 0.305, 6.472], [3.872, 7.825, 11.002], [5.399, 0.698, 6.868], [3.268, 5.198, 10.493], [9.152, 5.6, 12.786], [6.889, 5.221, 14.153], [1.503, 7.508, 18.931], [0.03, 6.34, 12.337], [8.36, 4.612, 13.764], [5.242, 8.067, 8.926], [7.503, 3.905, 10.813], [6.556, 0.498, 13.886], [3.756, 8.474, 9.497], [8.5, 3.417, 5.384], [6.584, 8.789, 8.303], [8.584, 0.66, 15.8], [8.407, 7.261, 19.162], [1.533, 9.385, 7.323], [3.312, 3.668, 7.616], [7.314, 9.8, 9.352], [5.708, 3.072, 12.524], [0.505, 9.265, 9.716], [5.182, 1.82, 8.058], [1.406, 10.333, 13.736], [0.82, 3.967, 14.231], [1.894, 2.981, 13.548], [1.046, 8.33, 8.502], [1.167, 9.823, 12.213], [8.359, 9.503, 25.082], [4.861, 0.438, 26.609], [0.57, 4.176, 17.033], [8.366, 10.413, 21.254], [1.453, 9.179, 22.959], [4.863, 5.14, 21.266], [8.306, 9.15, 22.92], [4.767, 9.24, 22.818], [9.973, 2.62, 22.509], [10.106, 5.371, 24.801], [1.354, 4.252, 25.086], [3.109, 0.115, 24.798], [3.107, 5.362, 24.791], [6.729, 3.01, 15.482], [10.109, 0.12, 24.79], [6.718, 1.15, 20.826], [1.331, 5.052, 21.188], [6.609, 6.838, 26.183], [1.357, 0.437, 26.61], [8.455, 9.743, 19.302], [4.914, 0.022, 21.051], [1.354, 2.879, 26.56], [3.176, 3.931, 21.221], [6.507, 3.789, 20.719], [4.854, 2.88, 26.564], [10.14, 8.386, 19.155], [3.106, 2.836, 24.604], [6.556, 9.076, 20.926], [6.707, 2.613, 22.519], [8.356, 5.69, 26.616], [1.405, 6.624, 22.654], [1.182, 4.006, 22.89], [10.285, 6.438, 20.704], [1.311, 1.522, 22.807], [10.107, 8.093, 24.603], [6.608, 8.092, 24.6], [6.605, 7.746, 22.436], [10.108, 6.841, 26.188], [4.858, 5.689, 26.605], [4.816, 6.636, 22.673], [10.109, 2.844, 24.602], [8.387, 2.145, 18.973], [3.109, 6.835, 26.179], [3.108, 8.088, 24.595], [10.109, 1.587, 26.184], [6.61, 0.119, 24.792], [6.609, 1.585, 26.188], [3.139, 2.438, 22.532], [8.323, 3.912, 22.948], [8.359, 0.437, 26.61], [1.358, 9.502, 25.082], [3.108, 1.585, 26.188], [10.081, 7.601, 22.56], [5.049, 4.017, 22.942], [8.357, 8.132, 26.556], [3.115, 7.792, 22.557], [4.857, 8.13, 26.553], [8.36, 2.879, 26.558], [4.857, 4.247, 25.085], [6.609, 5.366, 24.794], [8.358, 4.254, 25.088], [6.421, 6.387, 20.711], [0.988, 10.089, 19.418], [8.333, 6.631, 22.391], [1.36, 8.131, 26.554], [4.859, 9.501, 25.082], [4.946, 1.468, 22.593], [7.058, 4.95, 16.349], [1.36, 5.69, 26.612], [8.304, 1.381, 22.79], [6.603, 2.84, 24.607], [9.977, 3.886, 20.806], [4.203, 7.613, 18.643], [8.261, 3.113, 13.116], [6.259, 6.69, 17.31], [8.748, 4.785, 18.535], [4.862, 0.033, 15.952], [2.846, 9.796, 14.291], [6.374, 3.931, 17.952], [4.273, 0.794, 17.771], [3.863, 5.092, 18.401], [9.225, 9.05, 15.668], [2.481, 5.641, 16.367], [1.438, 1.439, 13.751], [2.442, 4.08, 17.629], [1.525, 4.038, 19.314], [3.096, 6.394, 20.73], [3.04, 0.91, 21.092], [6.873, 8.548, 18.622], [0.495, 5.572, 15.376], [5.078, 9.943, 18.942], [6.874, 1.186, 15.627], [1.266, 0.01, 21.406], [3.369, 2.497, 17.234], [4.191, 5.852, 12.827], [7.646, 8.985, 16.9], [8.011, 8.819, 14.185], [4.923, 4.334, 13.826], [9.827, 7.308, 15.978], [10.052, 1.117, 21.051], [5.039, 5.117, 15.82], [6.242, 1.296, 17.499], [8.371, 5.575, 20.365], [6.575, 2.519, 19.095], [8.948, 4.744, 15.327], [10.079, 3.269, 18.693], [2.575, 10.451, 17.471], [10.109, 8.99, 21.125], [3.898, 8.012, 15.976], [4.321, 6.469, 17.006], [4.71, 1.855, 19.389]]}, "structure_after_r2SCAN": {"cell_angstrom": [10.5, 10.5, 32.0], "elements": "O O Si O Si Si Si O O O O Si O O O O O O O Si O Si O Si O Si Si O O Si O Si O O O O O Si O O Si O Si Si O O Si O O O O Si Si O O O Si O Si O O O O O O O O Si O Si Si O Hf O O Hf O Hf O O Hf O Hf O O O O O Hf Hf O O Hf O O O O Hf O O Hf O O O O O O O Hf Hf O O O O Hf O Hf O Hf Hf O O Hf Hf Hf O O Hf O O Hf O Hf O O O O Hf O Hf O O O O O O O O O O O Ta O Ta O O Ta O O O Zr Zr O Ta Zr O O O O Zr O O O O Zr Ta O Zr O O O Ta O", "tags": "011100011011011010010101011011011011110001000101111110110001100010011101221111111222212112211211212112111122122121222221122211212222211122112121111111111111111111111111111111111111111", "positions_angstrom": [[1.367, 3.552, 9.414], [0.689, 5.333, 11.24], [6.777, 5.023, 9.925], [3.286, 3.156, 14.252], [2.68, 0.043, 7.619], [1.785, 3.06, 7.918], [7.221, 2.867, 6.303], [5.183, 8.652, 13.894], [9.138, 10.078, 11.304], [1.906, 1.447, 7.851], [6.662, 9.326, 11.798], [4.056, 9.068, 14.972], [5.672, 4.278, 9.006], [2.815, 8.582, 20.689], [10.218, 9.313, 17.293], [3.459, 10.0, 8.965], [0.892, 6.519, 13.687], [0.466, 3.497, 6.993], [2.461, 7.602, 8.945], [0.761, -0.06, 17.876], [6.526, 1.433, 5.902], [2.655, 7.379, 19.549], [8.234, 2.994, 7.655], [7.602, 10.28, 10.868], [9.153, 5.465, 6.925], [4.266, 6.235, 11.273], [7.143, 2.763, 11.897], [6.089, 9.77, 7.136], [7.263, 1.326, 11.176], [6.554, 9.345, 13.395], [8.081, 5.749, 9.244], [-0.037, 9.165, 11.227], [2.053, 3.183, 11.925], [5.876, 3.805, 6.516], [0.31, 1.457, 17.802], [10.084, 7.647, 11.627], [5.825, 6.013, 10.809], [1.86, 4.316, 10.776], [10.291, 7.312, 8.238], [7.688, 7.738, 7.714], [4.943, 3.433, 7.827], [0.066, 9.648, 14.617], [8.811, 6.591, 8.046], [9.366, 3.856, 6.773], [3.839, 0.305, 6.472], [3.861, 7.817, 11.004], [5.399, 0.698, 6.868], [3.232, 5.182, 10.539], [9.125, 5.566, 12.914], [6.826, 5.095, 14.251], [1.226, 7.288, 18.853], [0.001, 6.27, 12.362], [8.296, 4.526, 13.818], [5.242, 8.067, 8.926], [7.492, 3.903, 10.819], [6.438, 0.399, 13.898], [3.756, 8.474, 9.497], [8.5, 3.417, 5.384], [6.584, 8.789, 8.303], [8.48, 0.475, 15.831], [8.133, 7.051, 19.13], [1.533, 9.385, 7.323], [3.312, 3.668, 7.616], [7.314, 9.8, 9.352], [5.676, 3.05, 12.509], [0.505, 9.265, 9.716], [5.182, 1.82, 8.058], [1.313, 10.211, 13.738], [0.76, 3.838, 14.166], [1.87, 2.861, 13.52], [1.046, 8.33, 8.502], [1.108, 9.734, 12.21], [8.038, 9.139, 25.023], [4.54, 0.075, 26.551], [0.419, 3.987, 16.954], [8.072, 10.108, 21.216], [1.14, 8.85, 22.903], [4.556, 4.822, 21.192], [8.004, 8.804, 22.869], [4.462, 8.901, 22.768], [9.661, 2.336, 22.432], [9.786, 5.007, 24.742], [1.034, 3.888, 25.027], [2.788, -0.249, 24.739], [2.787, 4.999, 24.733], [6.758, 2.824, 15.604], [9.788, -0.244, 24.731], [6.438, 0.852, 20.761], [1.022, 4.76, 21.122], [6.288, 6.475, 26.124], [1.036, 0.073, 26.552], [8.189, 9.529, 19.24], [4.617, -0.278, 20.964], [1.034, 2.516, 26.502], [2.853, 3.646, 21.181], [6.177, 3.48, 20.717], [4.533, 2.517, 26.506], [9.87, 8.162, 19.079], [2.786, 2.473, 24.545], [6.267, 8.777, 20.877], [6.393, 2.282, 22.466], [8.035, 5.327, 26.558], [1.108, 6.307, 22.592], [0.835, 3.7, 22.821], [10.012, 6.183, 20.609], [1.013, 1.224, 22.771], [9.787, 7.73, 24.545], [6.287, 7.728, 24.541], [6.3, 7.419, 22.354], [9.788, 6.477, 26.13], [4.537, 5.326, 26.547], [4.507, 6.301, 22.604], [9.788, 2.48, 24.544], [8.149, 2.003, 18.962], [2.788, 6.472, 26.12], [2.787, 7.725, 24.536], [9.789, 1.224, 26.125], [6.289, -0.244, 24.734], [6.288, 1.222, 26.129], [2.852, 2.127, 22.465], [8.013, 3.58, 22.904], [8.039, 0.074, 26.551], [1.037, 9.139, 25.023], [2.788, 1.222, 26.13], [9.798, 7.301, 22.477], [4.703, 3.669, 22.887], [8.037, 7.769, 26.497], [2.824, 7.48, 22.489], [4.537, 7.767, 26.495], [8.039, 2.515, 26.499], [4.537, 3.884, 25.026], [6.288, 5.003, 24.735], [8.038, 3.891, 25.029], [6.134, 6.067, 20.664], [0.708, 9.865, 19.388], [8.057, 6.317, 22.266], [1.04, 7.767, 26.496], [4.539, 9.138, 25.023], [4.651, 1.127, 22.529], [7.025, 4.74, 16.484], [1.04, 5.326, 26.553], [7.996, 1.055, 22.747], [6.282, 2.477, 24.548], [9.662, 3.649, 20.692], [3.928, 7.358, 18.591], [8.218, 3.06, 13.114], [6.099, 6.492, 17.368], [8.492, 4.616, 18.273], [4.701, -0.205, 15.931], [2.694, 9.574, 14.318], [6.117, 3.731, 18.028], [4.034, 0.552, 17.696], [3.664, 4.828, 18.405], [9.08, 8.889, 15.582], [2.356, 5.421, 16.344], [1.433, 1.315, 13.765], [2.26, 3.839, 17.586], [1.266, 3.797, 19.241], [2.783, 6.118, 20.656], [2.74, 0.622, 21.042], [6.62, 8.367, 18.489], [0.39, 5.42, 15.303], [4.854, 9.677, 18.865], [6.775, 0.998, 15.662], [0.963, -0.27, 21.379], [3.163, 2.244, 17.157], [4.188, 5.845, 12.846], [7.449, 8.796, 16.792], [7.876, 8.703, 14.094], [4.865, 4.287, 13.814], [9.676, 7.151, 15.886], [9.75, 0.835, 21.024], [4.966, 4.872, 15.873], [6.03, 1.07, 17.494], [8.091, 5.358, 20.244], [6.316, 2.259, 19.08], [8.894, 4.569, 15.366], [9.839, 3.09, 18.548], [2.33, 10.22, 17.462], [9.817, 8.719, 21.068], [3.847, 7.754, 15.908], [4.169, 6.215, 16.982], [4.422, 1.566, 19.344]]}, "run_times": ["melt and quench of 2 cells with the learned potential PET-MAD, 64 runs (183 atoms): 2,191 to 5,471 s each on 4 vCPUs (AMD EPYC, Intel Xeon).", "r²SCAN relaxation, 128 runs (183 atoms): 156 to 1,100 s each on 16 vCPUs (AMD EPYC, Intel Xeon).", "HSE06 single point, 4 runs (183 atoms): 549 to 808 s each on 16 vCPUs (AMD EPYC)."]}